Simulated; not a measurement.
{"property": "capture of carriers at a defect's level", "host": "monoclinic HfO₂", "formula": "HfO2", "space_group": "P2_1/c", "defect": "Ca on a site of Hf next to an interstitial Li", "symbol": "Ca_Hf–Li_i", "level": "(+1/0)", "series": ["Capture at the levels of Ca_Hf–Li_i in monoclinic HfO₂", "Capture at the (+1/0) level of Ca_Hf in monoclinic HfO₂, alone and with a neighbouring defect", "Capture at the (+1/0) level of Li_i in monoclinic HfO₂, alone and with a neighbouring defect"], "method": "Every value is calculated by DFT, and not measured, in our plane-wave PAW DFT code. Each is under its method's name: the screened hybrid HSE06; DD-r²SCAN, which is r²SCAN with a share of 1/ε∞ = 0.22 of unscreened exact exchange; the middle-range hybrid HISS; or plain r²SCAN, whose gap is too narrow. The cell has 144 sites, on r²SCAN's lattice, with one mean-value k-point and smooth cutoffs centred on 510 eV (HSE06 and HISS) and 540 eV (DD-r²SCAN and r²SCAN). Each charge's start came from a search of many sites, shapes and spins in r²SCAN and HSE06, on an earlier build. HSE06 relaxed those starts. To find two states that a downhill path joins, one charge's structure is then given the other charge and relaxed. Each method relaxed both states at those spins, and followed each along the line through the minima, with closed shells kept unpolarised. Lower electronic states were searched for at both minima's structures, and not at the other points. The points take a looser SCF tolerance than the default, which moved a test's energy by under 0.2 meV. Where the carrier leaves its orbital on the defect, the difference of the two curves is extended as a straight line. Levels have Kumagai and Oba's correction (Phys. Rev. B 89, 195205), and count from that method's own band edges. The ions beyond the cell are added, as a second vibration that a point charge displaces, to the relaxation energies, Huang–Rhys factors, light, barriers and cross-sections. Cross-sections follow Alkauskas, Yan and Van de Walle (Phys. Rev. B 90, 075202), on each method's anharmonic curves. All take HSE06's electron–phonon coupling with the bands within 26 meV of the edge, uncorrected for the cell's charge, and a point charge's Sommerfeld factor at HSE06's harmonic mean mass. That analysis is by our own code. There is no spin–orbit coupling, dispersion term, vibrational entropy or narrowing of the gap by vibrations.", "lab_check": {"result": "This kind missed most of the marks that were set before it was compared with measurements. Only its levels passed. The figures are HSE06's, mostly for Si, Ge and GaN, and no gate oxide or silicon nitride was checked.", "levels": "Passed in HSE06 and DD-r²SCAN, and missed in the other two. 55 of 57 were found, and missed by 0.13 eV on average (10% of the gap), and by up to 0.67. DD-r²SCAN's missed by 0.13, HISS's by 0.18 and r²SCAN's by 0.28. Differences within a host missed by 0.14 eV, which is 90% of their mean size, though those over 0.2 eV had the right sign in 93% of pairs. The only three in oxides (Ga₂O₃ and ZnO) were all about 0.4 eV too shallow (34 to 71% of their depth). HSE06's gaps of GaN and AlN are 8% too narrow, and the other hybrids' 5 to 16% too wide. Oxides' gaps may be further off.", "relaxation_energies": "Missed. 20 were too large by 0.17 eV on average (53% of the measured mean), as an offset and not a factor, and the other hybrids' were larger still. In GaN about 0.07 eV of that comes from how the measured ones are defined. Changes within a host were good to 28%, and those over 0.1 eV had the right sign in 96% of pairs. Ten phonon energies were 37% too low, largely as they leave out the ions beyond the cell.", "light": "Missed. All 16 energies were too low, by 0.45 eV on average (17%; DD-r²SCAN's missed by 12% and HISS's by 11%) and by up to 1.3 in ZnO, though changes over 0.2 eV within a host all had the right sign. Ten widths in GaN were within 11% on average, but their order was unreliable.", "cross_sections": "Missed badly. 30 of 44 got a value. The 16 that release under three times their relaxation energy were off by a median factor of 10, and by up to 10⁵. The other 14 were off by a median factor of about 6,000, and by up to 10¹⁰ or more, nearly all too low, as were all 7 at attractive centres.", "barriers": "Missed. The cross-sections' own had a value for only 11, which missed by 0.02 eV on average, or as much as their size. Of the 16 classical barriers on the curves, 8 were under 0.1 eV, and the rest were 0.12 to 2.3 eV. So a high barrier or a small cross-section here doesn't show that the real capture is slow."}, "known_error": "A random sample, of 69 levels of 25 defects, was repeated in HSE06 in a cell about twice as large, at one k-point. In gaps over 2 eV the levels moved by 0.3% of the gap on average, the relaxation energies by 1.5% of their mean and the barriers by 5% of theirs. In narrower gaps those were 1.3%, 7% and 27%, the last mostly in a few cases. Cross-sections typically moved under twofold, but at worst by over 10⁵ (in Ge). By the later, fuller set of those repeats, about one in nine distances between the minima, and one in seven Huang–Rhys factors, moved by 10% or more. Searching 26 crossings in all coordinates changed their barriers by about 20% of their mean, and lowered 5 by over 0.1 eV. In a small cell, VASP's HSE06 repeated 172 sums of the two relaxation energies to 0.3% of their mean in the wider gaps, and to 0.5% in the narrower. In one more it ended in another electronic state, and was 55% higher. A barrier that rests on an extended curve is rough. Searching 61 defects again, with three times the random moves, found a lower state at 7 of their 183 stable charges (4%).", "definitions": "Q is the mass-weighted distance along the straight line from the higher charge's minimum (x = 0) to the lower's (x = 1). A charge's relaxation energy is its energy at the other's structure above its own minimum. Its phonon energy is from the cell's curvature along Q about that minimum, and its Huang–Rhys factor counts the phonons in its relaxation. A barrier on the curves is the least classical energy at which the two states meet, with the carrier at its band's edge. Tunnelling or a crossing off the line can make a real activation energy far lower, and a repulsive centre's field adds to it. Marcus's is (released − λ)²/4λ, for the mean relaxation energy λ, where the two are within twofold. A capture is inverted if it releases more than the final charge's relaxation energy. Light's energies are vertical ones, between the level and that band's edge. They're given where they lie in the gap and both charges keep the carrier on the defect, and don't show that it glows. A width is at half height, for a Gaussian. It takes one vibration along the line for all those in the cell, and so is narrower than they would give wherever soft and stiff ones both take part. A cross-section is for direct capture by many phonons alone, into one final structure, and is the coefficient over √(3kT/m), with the density-of-states mass. It leaves out capture through excited or hydrogen-like states, other vibrations, Auger capture and light, so a real one can be far larger. The carrier is taken to be in its band, though many oxides trap holes by themselves. A host's atom between the sites, with an empty site beside it, has sometimes just swung aside by about 1 Å, with its bonds whole. A small v is a vacancy.", "notes_with_values_in_HSE06_unless_they_name_another_method": ["In this host HSE06 traps a hole with no defect, about 0.11 eV from its band's edge. So a defect binds one only by as much as its level is deeper than that.", "Some of these results are doubtful; see the notes after them."], "band_gap_eV": {"HSE06": 5.72, "DD-r²SCAN": 6.58, "HISS": 6.58, "r²SCAN": 4.59}, "level_above_valence_band_eV": {"HSE06": 1.28, "DD-r²SCAN": 1.5, "HISS": 1.8}, "distance_between_the_minima_u½Å": {"HSE06": 4.94, "DD-r²SCAN": 5.03, "HISS": 4.69}, "longest_move_of_an_atom_Å": {"HSE06": 0.85, "DD-r²SCAN": 0.74, "HISS": 0.7}, "part_of_each_relaxation_energy_from_ions_beyond_the_cell_eV": 0.28, "states": [{"charge": 1, "net_spin_μB": 0, "structure_in_HSE06": "One Ca lies on a 7-fold site of Hf, with 6 O at 2.21 to 2.35 Å and 1 Li at 2.51 Å. One Li lies between the sites, with 5 O at 1.80 to 2.23 Å, 2 Hf at 2.50 to 2.83 Å and 1 Ca at 2.51 Å. Those two atoms are 2.51 Å apart. Of the host's other atoms, these have drawn together: O–O from 2.79 to 1.45 Å.", "relaxation_energy_eV": {"HSE06": 2.24, "DD-r²SCAN": 2.42, "HISS": 3.23}, "phonon_energy_meV": {"HSE06": 61, "DD-r²SCAN": 64, "HISS": 83}, "Huang_Rhys_factor": {"HSE06": 35.0, "DD-r²SCAN": 37.0, "HISS": 39.0}}, {"charge": 0, "net_spin_μB": 1, "structure_in_HSE06": "One Ca lies on a 7-fold site of Hf, with 7 O at 2.21 to 2.41 Å and 1 Li at 2.33 Å. One Li lies between the sites, with 5 O at 1.87 to 2.34 Å, 1 Ca at 2.33 Å and 1 Hf at 2.61 Å. Those two atoms are 2.33 Å apart.", "relaxation_is_a_rough_one_from_an_extended_curve_in": "HSE06 and HISS", "relaxation_energy_eV": {"HSE06": 4.34, "DD-r²SCAN": 4.44, "HISS": 4.76}, "phonon_energy_meV": {"HSE06": 28, "DD-r²SCAN": 26, "HISS": 26}, "Huang_Rhys_factor": {"HSE06": 150.0, "DD-r²SCAN": 170.0, "HISS": 170.0}}], "electron_capture": {"reaction": "Ca_Hf–Li_i(+1) + e⁻ → Ca_Hf–Li_i(0)", "centre": "attractive", "energy_released_eV": {"HSE06": 4.44, "DD-r²SCAN": 5.08, "HISS": 4.77}, "barrier_rests_on_an_extended_curve_in": "HSE06, DD-r²SCAN and HISS", "barrier_on_the_curves_eV": {"HSE06": 0.0, "DD-r²SCAN": 0.05, "HISS": 0.0}, "Marcus's_barrier_eV": {"HSE06": 0.1, "DD-r²SCAN": 0.2, "HISS": 0.04}, "emitted_light_eV": {"DD-r²SCAN": 0.64}, "no_cross_section": "No usable electron–phonon coupling was obtained."}, "hole_capture": {"reaction": "Ca_Hf–Li_i(0) + h⁺ → Ca_Hf–Li_i(+1)", "centre": "neutral", "energy_released_eV": {"HSE06": 1.28, "DD-r²SCAN": 1.5, "HISS": 1.8}, "Marcus's_barrier_eV": {"HSE06": 0.31, "DD-r²SCAN": 0.27, "HISS": 0.3}, "absorbed_light_that_frees_the_carrier_eV": {"DD-r²SCAN": 5.94}, "no_cross_section": "No usable electron–phonon coupling was obtained."}, "agreement_between_methods": {"the_level_lies": {"in the gap's lower half": "HSE06, DD-r²SCAN and HISS"}, "the_lower_barrier_on_the_curves_is": {"the electron's": "HSE06, DD-r²SCAN and HISS"}, "the_electron's_capture_is": {"inverted": "HSE06, DD-r²SCAN and HISS"}, "the_hole's_capture_is": {"not inverted": "HSE06, DD-r²SCAN and HISS"}, "range_of_λ_among_the_hybrids_as_percent_of_its_mean": 20}, "atoms_in_HSE06": {"orbital_that_takes_the_carrier": "By Löwdin's projections at x = 0.5 and one k-point, which can make like atoms differ, it has 44% on O10 (mostly p) and 40% on O11 (mostly p), and 8% on the half of the atoms that is furthest from the defect.", "bonds_and_near_distances_that_change_most_Å_from_+1_to_0": ["O5–Li1 3.219 → 2.336", "O11–O10 1.452 → 2.287", "O4–Li1 2.160 → 2.957", "Hf2–Li1 2.833 → 3.455", "O10–Ca1 2.926 → 2.359", "O6–Li1 2.234 → 1.977"], "columns": "atom | place at x = 0, in Å from the defect's middle | move to x = 1, in Å | moments at x = 0 and 1, in μB | Bader charges likewise", "nearest_atoms": ["Ca1 | -1.10 -0.06 0.59 | -0.01 0.06 0.14 | 0.00 0.02 | 1.57 1.56", "Li1 | 1.10 0.06 -0.59 | -0.65 -0.40 -0.37 | 0.00 0.00 | 0.87 0.88", "O1 | 0.27 1.59 -0.12 | 0.02 -0.08 -0.08 | 0.00 0.01 | -1.42 -1.40", "O2 | 0.93 -0.99 0.93 | -0.02 -0.04 -0.08 | 0.00 0.01 | -1.41 -1.40", "O3 | 1.20 -1.77 -1.67 | 0.03 -0.08 -0.08 | 0.00 0.00 | -1.40 -1.41", "O4 | 2.98 1.01 -1.07 | 0.08 0.03 -0.03 | 0.00 0.00 | -1.44 -1.41", "O5 | -1.67 -1.55 -0.94 | 0.09 0.05 0.02 | 0.00 0.00 | -1.40 -1.43", "O6 | 0.72 0.65 -2.72 | -0.04 -0.06 0.02 | 0.00 0.00 | -1.39 -1.41", "O7 | -2.55 1.25 1.68 | -0.09 0.02 0.02 | 0.00 0.00 | -1.41 -1.41", "O8 | -2.13 -1.63 1.83 | -0.02 0.00 0.01 | 0.00 0.00 | -1.39 -1.39", "O9 | -2.14 1.12 -1.14 | -0.01 0.01 0.01 | 0.00 0.00 | -1.40 -1.41", "Hf1 | 2.50 -0.45 -2.60 | 0.01 0.03 0.04 | 0.00 0.00 | 2.73 2.75", "Hf2 | 1.96 2.66 0.14 | -0.02 -0.07 -0.04 | 0.00 0.00 | 2.75 2.76", "O10 | -0.26 0.66 3.30 | 0.08 0.06 -0.53 | 0.00 0.54 | -0.73 -1.02", "Hf3 | 1.65 -0.47 2.79 | -0.05 0.02 -0.06 | 0.00 0.01 | 2.76 2.77", "O11 | -0.35 1.14 4.67 | -0.18 0.26 0.26 | 0.00 0.36 | -0.76 -1.14", "Hf4 | -1.86 -0.08 5.80 | 0.04 0.05 -0.01 | 0.00 0.00 | 2.78 2.78", "Hf5 | 1.21 2.63 5.30 | -0.05 -0.01 0.01 | 0.00 0.01 | 2.76 2.77"]}, "curves_in_HSE06": {"columns": "x | Q in u½Å | the cell's energy in eV above its own minimum, of Ca_Hf–Li_i(+1) | of Ca_Hf–Li_i(0). Brackets mark a point that the curve leaves out, as one charge's electrons are changing their state there or before it, and a dash one that wasn't obtained.", "points": ["-0.38 | -1.88 | 2.659 | –", "-0.30 | -1.48 | 1.449 | –", "-0.21 | -1.06 | 0.639 | –", "-0.13 | -0.66 | 0.223 | (4.684)", "0.00 | 0.00 | 0.000 | (3.948)", "0.12 | 0.62 | 0.133 | 2.889", "0.25 | 1.24 | 0.446 | 1.935", "0.38 | 1.85 | 0.842 | 1.216", "0.50 | 2.47 | 1.247 | 0.710", "0.62 | 3.09 | 1.591 | 0.369", "0.75 | 3.71 | 1.818 | 0.154", "0.88 | 4.32 | (1.926) | 0.037", "1.00 | 4.94 | (1.957) | 0.000", "1.24 | 6.13 | (1.958) | 0.130", "1.52 | 7.51 | (2.187) | 0.604", "1.79 | 8.83 | (3.025) | 1.500", "1.98 | 9.80 | – | 2.737"]}, "host_crystal": {"primitive_cell_Å": ["5.1136 0.0000 -0.0068", "0.0000 5.1816 0.0000", "-0.8647 0.0000 5.2237"], "supercell_matrix": [[-1, 2, -1], [1, 2, 1], [2, -1, -1]], "nearest_image_Å": 12.4, "means_over_directions_in_r²SCAN": {"optical_permittivity": 4.55, "static_permittivity": 17.6, "mean_longitudinal_optical_phonon_meV": 83}, "masses_of_one_band_and_valley_in_HSE06": {"electron": {"density_of_states": 1.6, "harmonic_mean": 1.3}, "hole": {"density_of_states": 3.1, "harmonic_mean": 2.7}}}, "notes_on_the_results": {"notes_with_values_in_HSE06_unless_they_name_another_method": ["At the other charge's structure Ca_Hf–Li_i(+1) has a lower electronic state than the one whose values are given: by 0.65 eV in HSE06 (net spin 2 μB), 0.86 eV in DD-r²SCAN (net spin 2 μB) and 1.10 eV in HISS (net spin 0 μB).", "Ca_Hf–Li_i(0) is never the lowest charge (a negative U), by at least 0.31 eV: +1 and -1 are equal at 0.97 eV from the valence band's edge.", "When the search's Ca_Hf–Li_i(+1), which is 0.08 eV above the lowest, was given an electron, it relaxed to a state 0.17 eV above the lowest Ca_Hf–Li_i(0).", "In HSE06 the relaxation energy of Ca_Hf–Li_i(+1) is from a calculated point that the curves leave out, where the carrier has partly spread. The extended curve passes above it, at 2.60 eV, since the spreading lowers that point and the extension can overshoot.", "In HSE06, DD-r²SCAN and HISS an atom moves by over 0.6 Å, so one straight vibration describes the change only roughly.", "In DD-r²SCAN the relaxation energy of Ca_Hf–Li_i(+1) is from a calculated point that the curves leave out, where the carrier has partly spread. The extended curve passes above it, at 2.89 eV, since the spreading lowers that point and the extension can overshoot.", "In HISS an atom ended over 0.25 Å from its start, so the values are for another structure than HSE06's.", "In HISS the relaxation energy of Ca_Hf–Li_i(+1) is from a calculated point that the curves leave out, where the carrier has partly spread. The extended curve passes above it, at 4.01 eV, since the spreading lowers that point and the extension can overshoot.", "In r²SCAN a carrier spread over the cell on relaxing, so there are no values."]}, "run_times": ["HSE06 relaxation and search for lower electronic states in our DFT code, 4 runs (145 atoms): 39 to 89 s each on one H100.", "HSE06 in our DFT code: both charges' relaxations, the points of both curves, and the searches for lower electronic states (145 atoms): 321 s on one H100.", "HSE06 relaxation of the perfect supercell, and band edges in the primitive cell, in our DFT code (144 atoms): 19 s on one H200.", "HSE06 electron–phonon couplings with the band edges in our DFT code (145 atoms): 70 s on one H100.", "DD-r²SCAN in our DFT code: both charges' relaxations, the points of both curves, and the searches for lower electronic states (145 atoms): 497 s on one H100.", "DD-r²SCAN relaxation of the perfect supercell, and band edges in the primitive cell, in our DFT code (144 atoms): 17 s on one H200.", "HISS in our DFT code: both charges' relaxations, the points of both curves, and the searches for lower electronic states (145 atoms): 478 s on one H100.", "HISS relaxation of the perfect supercell, and band edges in the primitive cell, in our DFT code (144 atoms): 49 s on one H200.", "r²SCAN in our DFT code: both charges' relaxations, the points of both curves, and the searches for lower electronic states (145 atoms): 2,152 s on 32 vCPUs (Intel Xeon 6975P-C).", "r²SCAN relaxation of the perfect supercell, and band edges in the primitive cell, in our DFT code (144 atoms): 20 s on 32 vCPUs (AMD EPYC)."]}